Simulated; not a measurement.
{"formula": "Cs3U2O6(PO4)", "space_group": "C2/c", "property": "refractive index and optical absorption", "method": {"name": "r²SCAN by independent particles, moved to HSE06's gap, without excitons, local fields, phonons or spin–orbit coupling", "program": "dft", "known_error": "In our tests on 54 crystals with direct gaps over 1.2 eV, it missed the refractive index measured below the gap by 3% on average, while Abbe numbers were about a quarter too high, and absorption near the edge was often only half the measured."}, "notes": ["The onsets share the error of HSE06's gap.", "The remaining notes are on the crystal's structure and ground state.", "Where empty 5f levels set the gap, that in r²SCAN can be far narrower than a hybrid functional's, and we haven't tested it against measurement.", "With spin–orbit coupling a gap in r²SCAN is usually too narrow, so it needn't be nearer the real one than the gap without."], "caution": "Some of these results are doubtful; see the notes after them.", "structure": {"cell": {"a": 13.662, "b": 8.174, "c": 12.469, "beta": 114.49}, "sites": [["Cs", "4a", 0, 0, 0], ["Cs", "8f", 0.2027, 0.2117, 0.3179], ["U", "4b", 0, 0.5, 0], ["U", "4c", 0.25, 0.25, 0], ["P", "4e", 0, 0.737, 0.25], ["O", "8f", 0.0422, 0.3683, 0.676], ["O", "8f", 0.0695, 0.3331, 0.4577], ["O", "8f", 0.0936, 0.1546, 0.8334], ["O", "8f", 0.1477, 0.3606, 0.0708], ["O", "8f", 0.2427, 0.057, 0.0735]], "relaxed_in": "r²SCAN", "starting_structure": "a calculated one from the Materials Project"}, "values": {"refractive_index_at_long_wavelengths": 1.75, "electronic_permittivity": 3.07, "refractive_index_at_589_nm": 1.78, "refractive_index_at_589_nm_by_polarisation": {"at 38° from c": 1.69, "along b": 1.81, "at 13° from a": 1.83}, "birefringence_at_long_wavelengths": 0.124, "birefringence_at_589_nm": 0.137, "abbe_number": 36, "onset_of_direct_absorption_at_1_per_μm_eV": 4.58, "onset_above_band_gap_eV": 0.29, "onset_of_direct_absorption_at_10_per_μm_eV": 4.79, "direct_absorption_at_589_nm_per_μm": 0, "efficiency_of_an_ideal_solar_cell_0.5_μm_thick_by_direct_absorption_percent": 0.0}, "ground_state": {"method": "r²SCAN", "program": "dft", "energy_above_hull_meV_per_atom": 0, "magnetic_order": "none"}, "notes_on_the_results": {"notes": ["Every transition is moved up by 1.77 eV, which makes the least direct gap 4.29 eV, as in HSE06. That is also its band gap.", "The transition across r²SCAN's least direct gap, at Γ, is forbidden or nearly so: its Kane energy 2|p|²/m is under 0.01 eV. No transition at that point up to 3.0 eV higher has a mean Kane energy of 1 eV.", "The polarisations' onsets lie close together: their spread, from where one reaches 1 per μm to where all do, is 0.08 eV.", "Up to 11 eV, the mean ε₂, smoothed, has 5 peaks, of which the lowest in energy and the most prominent are 1.8 at 4.9 eV, 1.4 at 5.5 eV, 1.4 at 6.8 eV and 2.0 at 8.2 eV.", "Local fields, which are strong in a molecule or a molecular ion, would lower the index most along its bonds, and can halve the birefringence. With an empty 5f shell, the real absorption can begin far under HSE06's gap. UO₃'s begins about 1 eV under it (Wei et al., Chem. Sci. 16, 6744, 2025), and uranyl salts absorb from 2.5 eV (Skrodzki et al., Sci. Rep. 8, 11629, 2018), though our HSE06 gives UO₂F₂ a gap of 5.0 eV. If p, d or f levels of uranium form a band edge, spin–orbit coupling mixes them, which can brighten a weak or forbidden transition, though not one that parity forbids. r²SCAN misplaces the f levels of uranium, so the transitions from or to them are unreliable.", "Spin–orbit coupling, which is left out, narrows the least direct gap by 0.58 eV, and may move the onsets by as much.", "A uranyl group also absorbs light from about 2.5 eV (Skrodzki et al., 2018, Sci. Rep. 8, 11629), by an excitation within the group, which a band gap leaves out."]}, "run_times": {"this_property": ["HSE06 single point with band energies (32 atoms, 18 k-points, bands at 6 k-points): 4.3 min on 32 vCPUs (AMD EPYC).", "r²SCAN single point with independent-particle optics, 2 runs (32 atoms, 30 k-points): 34 s (1 k-point for the optics, 106 empty bands) and 11 min (170 empty bands) on 16 vCPUs (AMD EPYC).", "Together these used 5.3 vCPU-hours."]}}